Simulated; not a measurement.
{"formula": "Na2Ba2UO2S4", "space_group": "P-1", "property": "vacancy", "of": {"defect": "Na vacancy", "charge": 0}, "method": {"name": "r²SCAN supercell, relaxed in a fixed cell", "program": "dft", "known_error": "In 25 pure metals the vacancy's energy was 0.3 eV from the measured one on average and up to 1.1 eV off, and five vacancies other than O's in compounds with a gap were 0.2 to 1.1 eV too low; no alloy or metallic compound was checked, and of magnetic compounds only two oxides, whose O vacancies were 0.3 and 0.9 eV too high."}, "notes": ["It is in a supercell of 66 atoms that repeats every 11.3 Å.", "In the compound the chemical potential of Na is at most its element's, and wherever it is lower, the vacancy costs less by as much.", "Only the neutral defect was calculated, though in a crystal with a gap a charged one may cost less.", "The values leave out spin–orbit coupling.", "The remaining notes are on the crystal's structure and ground state.", "The gap in r²SCAN is typically 20 to 30% too narrow, by our tests."], "caution": "Some of these results are doubtful; see the notes after them.", "structure": {"cell": {"a": 6.394, "b": 6.744, "c": 6.793, "alpha": 81.21, "beta": 67.13, "gamma": 72.77}, "sites": [["Na", "2i", 0.1291, 0.4063, 0.2104], ["Ba", "2i", 0.4187, 0.8095, 0.3247], ["U", "1a", 0, 0, 0], ["O", "2i", 0.2353, 0.0845, 0.0445], ["S", "2i", 0.1016, 0.1988, 0.6177], ["S", "2i", 0.319, 0.6576, 0.8196]], "relaxed_in": "r²SCAN", "starting_structure": "a measured one from the Crystallography Open Database"}, "values": {"formation_energy_with_its_atom_put_in_its_element_eV": 3.64, "the_same_with_no_atom_moved_eV": 3.9, "element_as": "bcc Na (space group Im-3m)", "change_of_net_moment_muB": 0.9}, "ground_state": {"method": "r²SCAN", "program": "dft", "energy_above_hull_meV_per_atom": 0, "magnetic_order": "none"}, "notes_on_the_results": {"notes": ["Those differ slightly, which adds to the error of any difference between the runs, and can by itself fail a check.", "Relaxing moves the nearest atoms: 1 O by 0.08 Å outwards; 2 S by 0.07 Å outwards.", "The crystal's gap in r²SCAN is 1.43 eV, and the vacancy leaves 1.0 holes in the valence band or near it. Electrons or holes crowd the band of so small a cell, and an estimate of that, 0.02 eV, has been taken off the energy.", "Many real oxides, nitrides and halides trap a hole on one or two anions beside a cation's vacancy, and a functional without exact exchange tends to spread it. So such a vacancy's empty levels may lie much deeper in the gap, and nothing here shows that it is a shallow acceptor.", "A learned potential (PET-OMat) gave DFT its first guess, and found no other low minimum by pushing the atoms around this vacancy. From the undistorted crystal, DFT reached the same energy."]}, "run_times": {"this_property": ["The learned potential PET-OMat, relaxations of a supercell with a vacancy (65 atoms, 1 defect position): 58 s on 16 vCPUs (AMD EPYC).", "r²SCAN relaxation in a fixed cell, 3 runs (4 k-points, 6 steps): from 24 s (66 atoms) to 32 s (65 atoms) on 16 vCPUs (AMD EPYC), summing to 82 s.", "r²SCAN single point, 6 runs (65 atoms, spin-polarised): from 1.9 min (4 k-points) to 4.0 min (12 k-points) on 16 vCPUs (AMD EPYC), summing to 16 min.", "r²SCAN relaxation in a fixed cell, 2 runs (65 atoms, 4 k-points, spin-polarised, 4 steps): 3.0 to 5.5 min each on 16 vCPUs (AMD EPYC).", "r²SCAN single point, 2 runs (11 atoms): 11 s (24 k-points) and 17 s (72 k-points) on 4 vCPUs (AMD EPYC).", "Together these used 7.3 vCPU-hours.", "Its runs, timed or not, include those on the perfect crystal, but not any shared ones behind its element's energy."]}}